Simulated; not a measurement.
{"material": "amorphous Si₄O₅N₂", "defect": "Al in place of Si", "method": "These results are calculated by density functional theory, in the hybrid HSE06 unless a key names another functional. The film is modelled by 6 periodic cells, with no surface, which were chosen from 32 for a low energy, a wide gap and few dangling bonds. First learned NEP potentials quenched them from the melt at about 4 K/ps and a chosen density, with springs against gas molecules, and the learned PET-MAD-S 1.6 annealed those. r²SCAN then aged each by keeping whichever of over 100 local disturbances lowered it, and r²SCAN+rVV10 relaxed it to zero stress. Plain r²SCAN then relaxed its atoms once more. Each site is a random Si atom of a cell. The film only relaxes about the defect, and isn't melted or annealed with it, so an impurity that was there during growth may be bonded otherwise. Our plane-wave PAW DFT code relaxed each charge at fixed volume and spin, first in r²SCAN (500 eV) from distorted starts and from the neighbouring charges' structures, and then in HSE06 (450 eV) from the best of those, at the k-point (¼, ¼, ¼), with Γ too for the band edges. Spin–orbit coupling and zero-point motion are left out. Charged cells have Kumagai and Oba's correction, and vertical levels that of Gake et al., both in our own code, with the film's dielectric constants from perturbation theory in r²SCAN, at Γ in one to three of its cells.", "known_error": "In our tests, mostly on vacancies, H and main-group guests in oxides and nitrides, a site's thermodynamic level in HSE06 moved by 0.05 eV in VASP at the same structures (root mean square), by 0.2 in a cell four times as large, and by 0.2 with 60% more starts, which moved a mean of six sites by 0.1. Most hardly moved, and a few by 1 eV or more. Those starts moved HSE06's vertical levels by 0.4 eV, and formation energies in both HSE06 and r²SCAN by 0.2, apart from two sites in Si₃N₄. Where we compared them, HSE06's gaps of such cells lay from about 1.5 eV under measured ones (SiO₂ and AlN) to about 1 over (Nb₂O₅), so whether a level near an edge is in a real film's gap isn't settled.", "check_against_measurements": "We found no measured level of an identified defect in an amorphous nitride. In HSE06, eleven vertical levels in amorphous oxides were 0.9 eV from measured absorption, photoemission and detrapping energies (root mean square), which misses our bar of 0.6, though an absorption also has the attraction that these leave out. The error in a change was 1.2 eV, against 2.1 for predicting none. HSE06's thermodynamic levels in two silicate glasses failed against redox potentials in melts: under 80% of pairs were in order, and changes were worse than predicting none. A melt compensates each charge and these cells don't, and the errors follow the defect's charge, by about 1 eV for each unit.", "warnings": ["Some of these results are doubtful; see the notes after them."], "definitions": "A level is the Fermi level at which two relaxed charges are equal in energy, whatever barrier lies between them. A vertical level keeps the atoms of its first charge, and has no attraction between electron and hole. Each method's edges are its own highest filled and lowest empty levels of the same cell with nothing added. They can be tail states, and they and the film's own traps can lie on the miscoordinated atoms that a fast quench leaves. U is the level at which a charge gains an electron less that at which it loses one. It is given only at sites where every carrier is on or beside the defect, and the spin on the Al changes in both steps with no bond between anions made or broken, so its mean needn't be the difference of the mean levels. A carrier counts as spread if under about half of it lies in a sphere of 15 atoms' volume. So small a cell can't hold a shallow, hydrogen-like state. A state with no unpaired electron is spin-restricted. Each method has its own state of each charge, which is the lowest that it found, except that one with a spread carrier has to be 0.7 eV lower to count, and one with a carrier trapped elsewhere 0.5 eV. Charges that weren't tried can be lower, as the film itself can trap further carriers. A bond is any contact within 0.45 Å of the covalent radii's sum that no third atom bridges at over 80°. Formation energies have the Fermi level at the method's own valence edge, and exchange atoms with fcc Al and Si. They leave out what the glass itself gained, where undoing the defect shows a gain. If the Al held all the change, its formal valence would be the charge plus 4.", "charges_tried": ["0", "−1"], "sites": 6, "levels": [{"charges": "0/−1", "above_valence_edge_in_hse06_ev": {"mean": 0.92, "standard_deviation": 0.18, "sites": 6}, "below_conduction_edge_in_hse06_ev": {"mean": 4.53, "standard_deviation": 0.38, "sites": 6}, "above_valence_edge_by_site_in_hse06_ev": [0.78, 1.0, 1.02, 1.02, 0.63, 1.09], "above_valence_edge_where_all_carriers_are_on_or_beside_the_defect_in_hse06_ev": {"mean": 0.97, "standard_deviation": 0.14, "sites": 4}, "above_valence_edge_in_r2scan_ev": {"mean": 0.41, "standard_deviation": 0.2, "sites": 6}, "notes_on_hse06": ["At 4 of the 6 sites the spin changes on the atoms beside the Al, and hardly on the Al itself.", "At 2 of the 6 sites a carrier lies mainly on the film's atoms beyond the defect's first neighbours at charge 0, in a trap that the film has anyway or that the defect made."]}], "vertical_levels": [{"from_charge": "0", "to_charge": "−1", "above_valence_edge_in_hse06_ev": {"mean": 2.25, "standard_deviation": 0.26, "sites": 4}, "below_conduction_edge_in_hse06_ev": {"mean": 3.39, "standard_deviation": 0.04, "sites": 4}, "above_valence_edge_by_site_in_hse06_ev": [2.56, 1.94, null, 2.25, null, 2.26], "notes_on_hse06": ["At 2 of the 6 sites there is no value, as a carrier lay away from the defect, the orbital nearest the gap wasn't the defect's, the changed state wasn't found on it, or a calculation failed. The mean leaves such sites out."]}, {"from_charge": "−1", "to_charge": "0", "above_valence_edge_in_hse06_ev": {"mean": 0.23, "sites": 1}, "below_conduction_edge_in_hse06_ev": {"mean": 5.47, "sites": 1}, "above_valence_edge_by_site_in_hse06_ev": [null, null, null, null, null, 0.23], "notes_on_hse06": ["At 5 of the 6 sites there is no value, as a carrier lay away from the defect, the orbital nearest the gap wasn't the defect's, the changed state wasn't found on it, or a calculation failed. The mean leaves such sites out."]}], "states_in_hse06": [{"charge": "0", "sites_by_where_its_carriers_lie": {"on or beside the defect": 4, "some trapped elsewhere in the film": 2}, "sites_where_it_is_the_lowest_of_the_charges_tried_somewhere_in_the_gap": 6, "sites_by_unpaired_electrons": {"1": 6}, "sites_by_element_with_most_spin": {"N": 5, "O": 1}, "the_guests_spin_and_bonds_are_of": "the 4 of these sites with no carrier elsewhere", "spin_on_the_added_Al_where_the_state_has_unpaired_electrons": {"mean": 0.0, "standard_deviation": 0.0, "sites": 4}, "bonds_of_the_added_Al": {"N": {"mean_number": 2.2, "mean_length_angstrom": 1.86}, "O": {"mean_number": 1.8, "mean_length_angstrom": 1.71}}, "formation_energy_in_r2scan_ev": {"mean": 1.62, "standard_deviation": 0.44, "sites": 6}}, {"charge": "−1", "sites_where_it_is_the_lowest_of_the_charges_tried_somewhere_in_the_gap": 6, "sites_by_unpaired_electrons": {"0": 6}, "bonds_of_the_added_Al": {"O": {"mean_number": 2.0, "mean_length_angstrom": 1.72}, "N": {"mean_number": 2.0, "mean_length_angstrom": 1.85}}, "formation_energy_in_r2scan_ev": {"mean": 2.03, "standard_deviation": 0.46, "sites": 6}}], "film": {"cells": 6, "atoms_in_a_cell": {"N": 20, "O": 50, "Si": 40}, "atoms_of_all_its_cells_by_number_of_bonds_in_r2scan": {"N": {"2": 3, "3": 117}, "O": {"2": 298, "3": 2}, "Si": {"3": 1, "4": 239}}, "density_in_r2scan_rvv10_g_per_cm3": 2.5, "static_dielectric_constant_in_r2scan": 4.69, "electronic_dielectric_constant_in_r2scan": 2.55, "gap_in_hse06_ev": 5.45, "gap_in_r2scan_ev": 4.48, "cells_found_to_trap_one_hole_stably_with_nothing_added_in_hse06": "6 of 6", "level_of_that_hole_above_valence_edge_in_hse06_ev": {"mean": 0.21, "standard_deviation": 0.18, "sites": 6}, "cells_found_to_trap_one_electron_stably_with_nothing_added_in_hse06": "6 of 6", "level_of_that_electron_above_valence_edge_in_hse06_ev": {"mean": 4.62, "standard_deviation": 0.86, "sites": 6}}, "notes_on_the_results": {"warnings": ["HSE06 often shares a hole between two O in silica, as at five of our six sites of Al there, where spin resonance finds it on one."]}, "run_times": ["a batch of r²SCAN relaxations in our DFT code, 41 runs (110 atoms): 12 to 724 s each on 16 vCPUs (AMD EPYC, Intel Xeon).", "a batch of r²SCAN single points in our DFT code, 6 runs (110 atoms): 8 to 16 s each on 16 vCPUs (AMD EPYC).", "a batch of HSE06 relaxations in our DFT code, 24 runs (110 atoms): 44 to 1,349 s each on 16 vCPUs (AMD EPYC, Intel Xeon).", "a batch of HSE06 single points in our DFT code, 10 runs (110 atoms): 26 to 277 s each on 16 vCPUs (AMD EPYC)."]}